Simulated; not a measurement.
{"formula": "AgZnPS4", "space_group": "Pna2_1", "property": "dielectric response", "method": {"name": "r²SCAN perturbation theory, at 0 K", "program": "dft"}, "notes": ["The indices and the reflectance, at normal incidence, hold well below the gap and above the vibrations, and the polarisability is by Clausius and Mossotti's relation. A single permittivity is a mean over directions, and the single index and the reflectance follow from the mean electronic permittivity. The principal indices are listed lowest first, and the birefringence is their spread.", "Tensors have x along a and y in the plane of a and b, and a Born tensor is that of the atom at its site's listed position, with a row for each direction of the field. An element's sites are numbered in the structure's order.", "The listed frequencies are harmonic, at Γ and transverse, with each degenerate set given once. Stability away from Γ wasn't calculated.", "The static permittivity is for a cell that keeps its shape, so it leaves out any part from a piezoelectric strain.", "The remaining notes are on the crystal's structure and ground state.", "r²SCAN puts Cu's and Ag's filled d levels too high, so such a compound's gap is typically 0.6 to 1.1 eV too narrow, and can close."], "structure": {"cell": {"a": 12.589, "b": 7.609, "c": 6.117}, "sites": [["Ag", "4a", 0.0731, 0.2195, 0], ["Zn", "4a", 0.1589, 0.4846, 0.4966], ["P", "4a", 0.0952, 0.7314, 0.9945], ["S", "4a", 0.0624, 0.2326, 0.4133], ["S", "4a", 0.113, 0.7482, 0.3295], ["S", "4a", 0.168, 0.9465, 0.8549], ["S", "4a", 0.1696, 0.5099, 0.881]], "relaxed_in": "r²SCAN", "starting_structure": "a measured one from the Crystallography Open Database"}, "values": {"static_permittivity": 8.55, "electronic_permittivity": 5.81, "ionic_permittivity": 2.74, "refractive_index": 2.41, "principal_refractive_indices": [2.369, 2.427, 2.433], "birefringence": 0.064, "reflectance_below_the_gap": 0.171, "electronic_polarisability_Å3_per_formula_unit": 21.5, "static_permittivity_tensor": [[8.48, 0, 0], [0, 8.44, 0], [0, 0, 8.73]], "electronic_permittivity_tensor": [[5.61, 0, 0], [0, 5.92, 0], [0, 0, 5.89]], "born_charges_e": [{"site": "Ag", "mean": 0.99, "tensor": [[0.79, -0.06, -0.01], [-0.07, 1.19, 0.01], [0.13, -0.08, 1.01]]}, {"site": "Zn", "mean": 2.11, "tensor": [[2.32, 0.24, -0.19], [-0.24, 1.81, 0.26], [0.28, -0.29, 2.21]]}, {"site": "P", "mean": 2.95, "tensor": [[2.53, 0.18, -0.04], [0.07, 3.2, -0.43], [0.41, 0.65, 3.12]]}, {"site": "S1", "mean": -1.46, "tensor": [[-2.21, -0.31, 0.24], [-0.28, -1.06, -0.13], [0.3, -0.08, -1.12]]}, {"site": "S2", "mean": -1.51, "tensor": [[-1.02, 0.14, -0.08], [0.19, -1.09, 0.48], [-0.3, 0.23, -2.41]]}, {"site": "S3", "mean": -1.59, "tensor": [[-1.7, -0.66, 0.04], [-0.76, -2.04, 0.36], [0, 0.17, -1.05]]}, {"site": "S4", "mean": -1.49, "tensor": [[-0.71, 0.08, 0.26], [0.37, -2.01, -0.6], [0.15, -0.6, -1.76]]}], "infrared_active_frequencies_cm-1": [38, 39, 48, 55, 59, 62, 63, 69, 74, 75, 77, 77, 87, 95, 108, 119, 123, 129, 151, 156, 159, 168, 169, 169, 173, 177, 181, 216, 222, 222, 225, 225, 228, 239, 240, 247, 273, 276, 281, 287, 290, 293, 314, 314, 320, 333, 333, 339, 406, 409, 409, 498, 510, 510, 511, 514, 533, 535, 561, 566], "permittivity_that_each_adds": [0.02, 0.01, 0.05, 0.02, 0.13, 0.0, 0.0, 0.02, 0.0, 0.05, 0.0, 0.0, 0.0, 0.03, 0.01, 0.02, 0.41, 0.03, 0.24, 0.08, 0.14, 0.1, 0.07, 0.0, 0.08, 0.0, 0.02, 0.03, 0.0, 0.0, 0.02, 0.03, 0.01, 0.0, 0.0, 0.09, 0.06, 0.09, 0.01, 0.04, 0.02, 0.01, 0.0, 0.03, 0.01, 0.06, 0.0, 0.01, 0.0, 0.02, 0.0, 0.1, 0.14, 0.09, 0.02, 0.2, 0.0, 0.03, 0.03, 0.02], "other_optical_frequencies_cm-1": [39, 42, 55, 70, 89, 113, 132, 148, 161, 170, 215, 228, 245, 274, 292, 320, 337, 406, 506, 525, 540], "highest_polar_longitudinal_frequency_cm-1": 572}, "ground_state": {"method": "r²SCAN", "program": "dft", "energy_above_hull_meV_per_atom": 0, "magnetic_order": "none"}, "notes_on_the_results": {"notes": ["Of the 2.74 that the ions add to the mean permittivity, 0.41 comes from the vibration at 123 cm⁻¹ (kinetic energy 46% S and 37% Zn) and 0.24 from that at 151 cm⁻¹ (53% S, 28% Zn and 16% P). The lowest vibration that adds 0.1 or more is at 59 cm⁻¹ (60% Ag, 26% S and 13% Zn), and adds 0.13. The polar vibrations' mean frequency, weighted by what each adds and taken over inverse squares, is 145 cm⁻¹. That leaves out those under 59 cm⁻¹, which together add only 0.09.", "The lowest optical vibration's kinetic energy is 80% Ag and 15% S, and the highest one's 63% P and 37% S."], "on_the_method": {"known_error": "In our tests against measurements, in r²SCAN, electronic permittivities over 5, in transition metals' compounds, were typically 16% too high (12 crystals), and static ones under 20 in those compounds were 13% off (10, mostly measured at room temperature)."}}, "run_times": {"this_property": ["r²SCAN DFPT Γ-point phonons, permittivity and Born charges with their ground state (28 atoms, 36 k-points, further k-points of its own for the field's response): 5.1 min on 16 vCPUs (AMD EPYC)."]}}